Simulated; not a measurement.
{"formula": "NiPdP", "space_group": "P4/nmm", "property": "Bader charges", "method": {"name": "r²SCAN, with Bader's analysis of the density", "program": "our DFT code", "known_error": "In our tests on over 100 crystals, our DFT code's and VASP's mean charges of an element differed by 0.01 e in the median, and by about 0.3 e at most, in perchlorates, where our DFT code's match a calculation with all the electrons."}, "notes": ["A Bader charge is not an oxidation state: in a salt it's usually smaller, and in an alloy it also counts how the atoms share the space.", "Our own script averages the atoms' charges, and gives any maximum of the density on a bond between two like atoms of a non-metal or metalloid to those atoms.", "Electrons between the atoms, as in an electride, count as an atom's unless the density has a maximum there."], "caution": "The crystal's structure or ground state is in some doubt; see the notes after the results.", "structure": {"origin_choice": 2, "cell": {"a": 3.633, "c": 5.833}, "sites": [["Ni", "2a", 0.75, 0.25, 0], ["Pd", "2c", 0.25, 0.25, 0.3746], ["P", "2c", 0.25, 0.25, 0.7705]], "relaxed_in": "r²SCAN", "starting_structure": "a calculated one from the Alexandria database"}, "values": {"mean_charges_e": {"Ni": 0.19, "Pd": 0.07, "P": -0.25}, "mean_basin_volumes_Å3": {"Ni": 9.8, "Pd": 15.3, "P": 13.4}}, "ground_state": {"method": "r²SCAN", "program": "our DFT code", "energy_above_hull_meV_per_atom": 32, "magnetic_order": "none"}, "notes_on_the_results": {"notes": ["The remaining notes are on the crystal's structure and ground state.", "Learned potentials relaxed some other structures of this formula and put them higher, and DFT didn't calculate them, so one may still be lower."]}, "run_times": {"this_property": ["Our DFT code, r²SCAN single point with Bader charges (6 atoms, 1,210 k-points): 26 s on 4 vCPUs (Intel Xeon)."]}}